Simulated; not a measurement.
{"formula": "Co4RhIr", "space_group": "F-43m", "property": "Bader charges", "method": {"name": "r²SCAN, with Bader's analysis of the density", "program": "our DFT code", "known_error": "In our tests on over 100 crystals, our DFT code's and VASP's mean charges of an element differed by 0.01 e in the median, and by about 0.3 e at most, in perchlorates, where our DFT code's match a calculation with all the electrons."}, "notes": ["A Bader charge is not an oxidation state: in a salt it's usually smaller, and in an alloy it also counts how the atoms share the space.", "Our own script averages the atoms' charges, and gives any maximum of the density on a bond between two like atoms of a non-metal or metalloid to those atoms.", "Electrons between the atoms, as in an electride, count as an atom's unless the density has a maximum there.", "The values leave out spin–orbit coupling.", "The remaining notes are on the crystal's structure and ground state.", "r²SCAN puts the magnetic metals Cr, Fe and Co too low in energy beside many of their compounds, so one that has been made can seem unstable, most of all where that element is among its competing phases.", "The magnetic orders were compared without spin–orbit coupling, which is strong on Rh and Ir, and can change which is lowest.", "r²SCAN can give a metal moments that are too large, or that the real one lacks, and can choose the wrong order."], "structure": {"cell": {"a": 6.608}, "sites": [["Co", "16e", 0.6248, 0.6248, 0.6248], ["Rh", "4a", 0, 0, 0], ["Ir", "4c", 0.25, 0.25, 0.25]], "relaxed_in": "r²SCAN", "starting_structure": "a calculated one from the Alexandria database"}, "values": {"mean_charges_e": {"Co": 0.22, "Rh": -0.24, "Ir": -0.62}, "mean_basin_volumes_Å3": {"Co": 9.9, "Rh": 15.1, "Ir": 17.5}}, "ground_state": {"method": "r²SCAN", "program": "our DFT code", "energy_above_hull_meV_per_atom": 1, "magnetic_order": "ferromagnetic"}, "run_times": {"this_property": ["Our DFT code, r²SCAN single point with Bader charges (6 atoms, 11×11×11 k-mesh, spin-polarised): 56 s on 4 vCPUs (Intel Xeon)."]}}